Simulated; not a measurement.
{"formula": "Mg8NiPt2", "space_group": "C2/m", "property": "Bader charges", "method": {"name": "r²SCAN, with Bader's analysis of the density", "program": "our DFT code", "known_error": "In our tests on over 100 crystals, our DFT code's and VASP's mean charges of an element differed by 0.01 e in the median, and by about 0.3 e at most, in perchlorates, where our DFT code's match a calculation with all the electrons."}, "notes": ["Sites are numbered by element in the order of the structure's list, and are given only where an element's atoms differ by 0.05 e or more.", "A Bader charge is not an oxidation state: in a salt it's usually smaller, and in an alloy it also counts how the atoms share the space.", "Our own script averages the atoms' charges, and gives any maximum of the density on a bond between two like atoms of a non-metal or metalloid to those atoms.", "Electrons between the atoms, as in an electride, count as an atom's unless the density has a maximum there.", "The values leave out spin–orbit coupling."], "values": {"mean_charges_e": {"Mg": 1.47, "Ni": -3.86, "Pt": -3.93}, "charges_of_unlike_sites_e": {"Mg1": 1.44, "Mg2": 1.49, "Mg3": 1.5, "Mg4": 1.44}, "mean_basin_volumes_Å3": {"Mg": 7.2, "Ni": 46.4, "Pt": 47.7}}, "structure": {"cell": {"a": 15.135, "b": 4.471, "c": 6.298, "beta": 110.92}, "sites": [["Mg", "4i", 0.1033, 0, 0.4381], ["Mg", "4i", 0.1622, 0, 0.9374], ["Mg", "4i", 0.3071, 0, 0.7262], ["Mg", "4i", 0.4779, 0, 0.2216], ["Ni", "2a", 0, 0, 0], ["Pt", "4i", 0.318, 0, 0.3138]], "relaxed_in": "r²SCAN", "starting_structure": "a calculated one from the Alexandria database"}, "ground_state": {"method": "r²SCAN", "program": "our DFT code", "energy_above_hull_meV_per_atom": 59, "magnetic_order": "none"}, "run_times": {"this_property": ["Our DFT code, r²SCAN single point with Bader charges (11 atoms, 480 k-points): 18 s on 16 vCPUs (AMD EPYC)."]}}